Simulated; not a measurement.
{"formula": "Hg2SnSe4", "space_group": "I-4", "property": "Seebeck coefficient against doping and temperature", "of": {"carriers": "electrons"}, "method": {"name": "Boltzmann equation at a constant relaxation time, on HSE06's bands with spin–orbit coupling, as our own script fitted them to its levels and r²SCAN's", "program": "The DFT code and BoltzTraP2 26.3.1", "known_error": "In our tests on 16 doped crystals with gaps under 1 eV in r²SCAN, it missed 66 measured coefficients by 20 μV/K in the median, and nine in ten by under 70."}, "notes": ["BoltzTraP2 interpolated the bands from 138 k-points that symmetry leaves distinct, and misses further points near the edges by about 2 meV.", "Each mass is that of one parabolic band with as many electrons and the same conductivity or Seebeck coefficient.", "The values without an axis are for grains of all orientations side by side.", "While one sign of carrier conducts, the coefficient depends on how the relaxation time changes with energy, and not on its length. The second set of values has scattering in proportion to the density of states, which in doped crystals missed measurements by more, nearly always falling short, and sometimes had the wrong sign.", "The highest power factor is sought among the dopings of 10¹⁷ to 10²¹ per cm³ that give the coefficient the carriers' own sign, and leave the Fermi level within 0.5 eV of the gap.", "Doping only moves the Fermi level in the static crystal's bands, which is crude at 10²¹ per cm³. Phonon drag and polarons are left out, and whether the crystal can be so doped or so heated isn't calculated.", "The remaining notes are on the crystal's structure and ground state.", "Without spin–orbit coupling, a narrow gap in r²SCAN+rVV10 of a compound of Sb, Te, Hg or Tl can be too wide as well as too narrow.", "With spin–orbit coupling a gap in r²SCAN+rVV10 is usually too narrow, so it needn't be nearer the real one than the gap without."], "caution": "Some of these results are doubtful; see the notes after them.", "structure": {"cell": {"a": 5.821, "c": 11.62}, "sites": [["Hg", "2a", 0, 0, 0], ["Hg", "2c", 0, 0.5, 0.25], ["Sn", "2b", 0, 0, 0.5], ["Se", "8g", 0.2069, 0.2734, 0.637]], "relaxed_in": "r²SCAN+rVV10", "starting_structure": "a measured one from the Crystallography Open Database"}, "values": {"net_doping_per_cm3": [1e+18, 1e+19, 1e+20, 1e+21], "seebeck_coefficient_microvolt_per_K": {"300 K": [-208, -70, null, null], "600 K": [-299, -130, -43, null], "900 K": [-357, -178, -65, null]}, "seebeck_coefficient_with_scattering_by_density_of_states_microvolt_per_K": {"300 K": [-157, -34, null, null], "600 K": [-238, -75, -4, null], "900 K": [-290, -112, -9, null]}, "seebeck_coefficient_by_axis_microvolt_per_K": {"a": {"300 K": [-208, -70, null, null], "600 K": [-299, -130, -43, null], "900 K": [-357, -177, -65, null]}, "c": {"300 K": [-209, -70, null, null], "600 K": [-300, -131, -43, null], "900 K": [-358, -179, -66, null]}}, "conductivity_over_relaxation_time_1e18_per_ohm_m_s": {"300 K": [0.25, 2.1, null, null], "600 K": [0.22, 2.0, 13, null], "900 K": [0.2, 1.8, 12, null]}, "conductivity_over_relaxation_time_by_axis_1e18_per_ohm_m_s": {"a": {"300 K": [0.26, 2.2, null, null], "600 K": [0.23, 2.1, 13, null], "900 K": [0.21, 1.9, 13, null]}, "c": {"300 K": [0.23, 1.9, null, null], "600 K": [0.2, 1.8, 12, null], "900 K": [0.18, 1.7, 11, null]}}, "undoped_seebeck_coefficient_microvolt_per_K": {"600 K": -564, "900 K": -375}, "undoped_seebeck_coefficient_with_scattering_by_density_of_states_microvolt_per_K": {"600 K": -770, "900 K": -511}, "undoped_seebeck_coefficient_by_axis_microvolt_per_K": {"a": {"600 K": -564, "900 K": -378}, "c": {"600 K": -565, "900 K": -370}}, "undoped_conductivity_over_relaxation_time_1e18_per_ohm_m_s": {"600 K": 0.00041, "900 K": 0.016}, "undoped_conductivity_over_relaxation_time_by_axis_1e18_per_ohm_m_s": {"a": {"600 K": 0.00043, "900 K": 0.017}, "c": {"600 K": 0.00037, "900 K": 0.014}}, "undoped_carriers_of_each_sign_per_cm3": {"600 K": 1500000000000000.0, "900 K": 6.7e+16}, "fermi_level_above_the_conduction_band_bottom_eV": {"300 K": [0.01, 0.14, null, null], "600 K": [-0.04, 0.12, 0.49, null], "900 K": [-0.13, 0.09, 0.48, null]}, "conductivity_mass_in_electron_masses": {"300 K": [0.11, 0.13, null, null], "600 K": [0.13, 0.14, 0.22, null], "900 K": [0.14, 0.15, 0.23, null]}, "seebeck_mass_in_electron_masses": {"300 K": [0.1, 0.11, null, null], "600 K": [0.11, 0.12, 0.15, null], "900 K": [0.12, 0.12, 0.16, null]}, "highest_power_factor_over_relaxation_time_1e10_W_per_m_K2_s": {"300 K": 1.2, "600 K": 3.4, "900 K": 6.1}, "doping_at_that_power_factor_per_cm3": {"300 K": 3e+18, "600 K": 9e+18, "900 K": 2e+19}, "seebeck_coefficient_at_that_power_factor_microvolt_per_K": {"300 K": -135, "600 K": -135, "900 K": -134}, "gap_of_these_bands_eV": 0.91}, "ground_state": {"method": "r²SCAN+rVV10", "program": "dft", "energy_above_hull_meV_per_atom": 12, "magnetic_order": "none"}, "notes_on_the_results": {"notes": ["The bands are r²SCAN's, corrected by a fit to HSE06's own levels at 39 k-points. Near the edges the fit misses a point that is left out of it by about 5 meV, on average.", "The bands have a gap of 0.91 eV, against a gap of 0.49 eV in r²SCAN with spin–orbit coupling. HSE06 was made self-consistent on a thin k-mesh, which can widen a narrow gap by about 0.05 eV.", "Within 0.3 eV of their bottom, the conduction bands have minima at Γ (one valley).", "The undoped values hang on the gap, and the coefficient above all on the assumption that electrons and holes have the same relaxation time. At 600 and 900 K they hold only for a perfect crystal, since a real one's defects can outnumber so few carriers. At 300 K the gap is too wide for the sums to give them.", "A null Seebeck coefficient at one doping is where the Fermi level would lie over 0.5 eV beyond the gap, which wasn't calculated."]}, "run_times": {"this_property": ["r²SCAN single point, 2 runs (7 atoms): 8 s (4×4×4 k-mesh) and 12 s (200 k-points) on 4 vCPUs (AMD EPYC).", "r²SCAN single point with band energies, 2 runs (7 atoms, 128 k-points): 11 s (bands at 3 k-points) and 41 s (bands at 97 k-points) on 4 vCPUs (AMD EPYC).", "r²SCAN+SOC single point with band energies, 5 runs (7 atoms, 5×5×5 k-mesh): from 24 s (bands at 5 k-points) to 48 s (bands at 76 k-points) on 16 vCPUs (Intel Xeon), summing to 2.8 min.", "Gaussian-process model of a hybrid's correction to the bands, 3 runs: 1 s each on 4 vCPUs (AMD EPYC), summing to 3 s.", "HSE06+SOC single point with band energies, 2 runs (7 atoms, 16 k-points, light settings): 4.0 min (bands at 19 k-points) and 4.5 min (bands at 15 k-points) on 16 vCPUs (Intel Xeon).", "BoltzTraP2, band interpolation and Boltzmann transport (7 atoms, 10 bands, 138 irreducible k-points): 8 s on 4 vCPUs (AMD EPYC).", "BoltzTraP2, band interpolation and search for valleys (7 atoms, 10 bands, 138 irreducible k-points): 7 s on 4 vCPUs (AMD EPYC).", "Together these used 3.1 vCPU-hours."]}}